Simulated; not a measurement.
{"material": "amorphous La₆₀Hf₄₀ oxide", "family": "amorphous high-κ oxides", "design": {"base": "Hf", "second": "La", "second_percent": 60, "third": null, "third_percent": 0, "fourth": null, "fourth_percent": 0, "nitrogen": 0}, "nominal_atomic_percent": {"Hf": 14.81, "La": 22.22, "O": 62.96}, "method": "One cell of this glass, which learned potentials quenched from the melt and DFT then relaxed. One cell's values scatter about the glass's. Springs kept the hot anions from pairing. So fast a quench leaves more disorder than a real glass has, and the composition may really crystallise or unmix. VASP then calculated the cells in r²SCAN+rVV10 at one k-point, without spin. A cell counts as relaxed if no force is over 0.15 eV/Å. A learned potential proposes how the ions follow a strain or a field, and directions in which it slides are pinned. That can leave one cell's modulus a fifth too high. The moduli are Voigt's averages, an upper bound. Neighbours are counted within 1.32 times the cation's usual distance to its three nearest anions, and their means are over the cations. The mean bond length averages each kind of bond's median. The formation energy is from the elements' crystals and molecules, whose runs had their own cutoff and k-meshes, with no correction. The electrons' responses are plain r²SCAN's. The spectrum is of independent electrons on a finer mesh, with the empty bands raised by HSE06's shift. Tauc's line is fitted where α is 30,000 to 200,000 per cm, and no gap is given where it ends well below the cells' lowest transitions. The index is at 633 nm, from ε∞ in a finite field, with that spectrum's dispersion.", "check_against_measurements": {"summary": "Against measurements on dense films and bulk glasses of oxides and oxynitrides, this method's mean error, and its root-mean-square error in a change, were: density 1% low and 5% (45 cases); Young's modulus 18% low and 21% (29 cases); index 1% high and 3% (34 cases); dielectric constant κ 3% low and 37% (76 cases); Tauc gap 13% low and 23% (31 cases, and 1 with no value). Over amorphous materials of all sorts, they were 1% high and 2% for 50 bond lengths, and 1% high and 13% for 53 coordination numbers. No formation energy or thermal conductivity was compared.", "properties": {"density": {"bar": "met", "least_change_taken_as_resolved": "12%"}, "Young's modulus": {"bar": "missed, with an error in a change of 21% (23% among films), against a bar of 11% and 64% for predicting no change", "least_change_taken_as_resolved": "26%"}, "refractive index": {"bar": "missed, with an error in a change of 4.1% among films, against a bar of 3.5% and 19% for predicting no change", "least_change_taken_as_resolved": "7%"}, "dielectric constant κ": {"bar": "missed, with an error in a change of 37% (45% among films), against a bar of 15% and 90% for predicting no change", "least_change_taken_as_resolved": "57%"}, "Tauc gap": {"bar": "missed, with an error in a change of 23%, against a bar of 9% and 39% for predicting no change", "least_change_taken_as_resolved": "26%"}, "mean bond length": {"bar": "missed, with an error in a change of 2.7% among films, against a bar of 2% and 22% for predicting no change", "least_change_taken_as_resolved": "4%"}, "mean coordination number": {"bar": "missed, with an error in a change of 13% (15% among films), against a bar of 10% and 69% for predicting no change", "least_change_taken_as_resolved": "17%"}}}, "known_limit": "In the comparison with measurements, five of nine films with much La or Zr had a calculated κ of 1.6 to 1.8 times the measured one, though two of LaLuO₃ had a third too little. So a rise in κ that comes from adding either may not be real.", "atoms_in_the_cell": {"Hf": 15, "La": 22, "O": 63}, "density_g_per_cm3": 7.414, "youngs_modulus_gpa": 94.091, "mean_coordination": 6.514, "mean_bond_length_angstrom": 2.347, "formation_energy_ev_per_atom": -3.724, "static_dielectric_constant": 25.786, "refractive_index": 2.071, "tauc_gap_ev": 5.242, "bulk_modulus_gpa": 90.764, "shear_modulus_gpa": 35.447, "electronic_dielectric_constant": 4.16, "hse06_gap_between_levels_at_gamma_ev": 4.924, "failures": [], "structure_from_the_learned_potential": {"cubic_cell_side_angstrom": 11.483, "positions_angstrom": {"Hf": [[1.598, 5.918, 8.553], [7.991, 4.637, 9.723], [4.51, 3.804, 7.804], [1.377, 4.157, 5.498], [7.249, 10.314, 0.746], [0.537, 0.471, 4.702], [8.118, 6.774, 1.489], [4.738, 7.056, 9.727], [3.384, 4.972, 1.325], [7.576, 3.674, 6.469], [0.469, 3.252, 2.612], [1.803, 8.095, 10.986], [7.611, 8.308, 4.634], [9.297, 4.68, 3.795], [4.463, 10.61, 10.771]], "La": [[10.171, 6.805, 6.764], [11.085, 5.4, 0.007], [10.034, 9.999, 2.659], [7.402, 1.374, 8.953], [1.559, 7.29, 3.329], [7.844, 8.019, 9.173], [5.784, 5.392, 3.769], [1.756, 10.843, 1.676], [10.447, 10.491, 10.091], [10.981, 2.875, 8.314], [4.772, 8.078, 1.643], [5.702, 10.182, 7.232], [7.798, 1.183, 4.005], [4.522, 10.497, 4.151], [2.727, 0.904, 7.242], [4.153, 2.407, 4.434], [9.422, 10.369, 6.464], [3.988, 7.204, 6.266], [2.143, 2.301, 10.596], [5.478, 2.165, 0.853], [1.478, 9.368, 7.794], [9.567, 2.027, 0.445]], "O": [[8.812, 6.061, 8.445], [8.259, 0.206, 1.715], [5.546, 4.256, 5.982], [3.566, 0.662, 0.261], [3.501, 6.596, 11.472], [0.71, 1.3, 2.802], [3.998, 10.769, 8.877], [0.369, 10.94, 6.475], [3.901, 2.259, 8.828], [7.092, 10.28, 4.833], [4.675, 3.79, 2.465], [6.299, 0.091, 10.883], [8.635, 6.326, 11.111], [0.244, 2.929, 0.632], [7.361, 2.929, 10.96], [1.179, 4.268, 9.656], [0.493, 6.87, 9.932], [11.053, 11.093, 0.781], [10.303, 8.945, 8.083], [9.934, 0.138, 4.422], [5.454, 7.908, 8.05], [3.028, 3.245, 6.469], [0.771, 7.969, 1.219], [2.15, 3.369, 3.767], [5.453, 10.272, 1.62], [3.195, 9.376, 0.264], [2.411, 5.883, 5.191], [9.752, 5.718, 2.048], [1.085, 7.316, 7.088], [3.67, 6.353, 2.777], [6.296, 6.105, 1.551], [3.08, 9.042, 3.024], [3.532, 9.38, 6.237], [6.322, 5.927, 9.85], [7.803, 8.695, 2.14], [9.663, 8.61, 4.641], [1.116, 9.714, 10.114], [9.561, 1.114, 9.74], [1.06, 1.208, 8.896], [4.863, 0.601, 6.169], [9.843, 2.981, 2.776], [8.753, 3.344, 8.157], [2.629, 0.475, 4.623], [7.757, 10.607, 8.224], [3.687, 5.531, 8.341], [2.814, 7.718, 9.129], [7.528, 3.61, 4.195], [9.805, 3.919, 10.435], [6.439, 3.665, 8.317], [9.117, 4.857, 5.822], [0.608, 10.13, 3.54], [7.895, 8.162, 6.566], [5.612, 8.696, 10.723], [8.581, 9.406, 11.027], [11.356, 4.728, 4.148], [0.491, 2.237, 5.856], [7.747, 1.726, 6.313], [1.441, 5.003, 1.681], [7.956, 6.378, 3.715], [0.402, 4.858, 7.198], [3.881, 3.598, 11.449], [5.592, 7.772, 4.515], [5.568, 1.14, 3.155]]}}, "structure_relaxed_by_dft": {"cubic_cell_side_angstrom": 11.472, "positions_angstrom": {"Hf": [[1.603, 5.92, 8.548], [7.986, 4.62, 9.725], [4.508, 3.81, 7.797], [1.371, 4.148, 5.494], [7.226, 10.297, 0.735], [0.533, 0.452, 4.677], [8.108, 6.765, 1.49], [4.726, 7.051, 9.73], [3.385, 4.973, 1.344], [7.573, 3.666, 6.462], [0.466, 3.263, 2.608], [1.784, 8.084, 10.985], [7.601, 8.288, 4.622], [9.291, 4.67, 3.791], [4.449, 10.595, 10.783]], "La": [[10.172, 6.794, 6.754], [11.066, 5.395, 0.002], [10.023, 9.964, 2.628], [7.4, 1.378, 8.942], [1.553, 7.295, 3.335], [7.821, 7.982, 9.148], [5.787, 5.384, 3.775], [1.748, 10.844, 1.659], [10.41, 10.451, 10.062], [10.966, 2.892, 8.317], [4.772, 8.074, 1.657], [5.67, 10.195, 7.261], [7.799, 1.177, 4.007], [4.515, 10.497, 4.144], [2.712, 0.917, 7.235], [4.153, 2.412, 4.439], [9.396, 10.34, 6.44], [3.957, 7.208, 6.257], [2.161, 2.311, 10.584], [5.485, 2.155, 0.861], [1.481, 9.371, 7.794], [9.592, 1.991, 0.45]], "O": [[8.83, 6.04, 8.447], [8.231, 0.212, 1.699], [5.536, 4.258, 5.98], [3.546, 0.665, 0.276], [3.49, 6.594, 0.009], [0.71, 1.309, 2.794], [3.964, 10.761, 8.885], [0.375, 10.933, 6.457], [3.914, 2.262, 8.823], [7.121, 10.271, 4.834], [4.689, 3.788, 2.467], [6.292, 0.085, 10.838], [8.608, 6.285, 11.104], [0.272, 2.933, 0.628], [7.362, 2.914, 10.968], [1.186, 4.27, 9.638], [0.477, 6.871, 9.913], [11.02, 11.11, 0.766], [10.317, 8.928, 8.06], [9.932, 0.129, 4.387], [5.438, 7.92, 8.055], [3.017, 3.25, 6.472], [0.725, 7.973, 1.216], [2.156, 3.387, 3.746], [5.414, 10.291, 1.582], [3.174, 9.36, 0.27], [2.421, 5.863, 5.182], [9.739, 5.693, 2.036], [1.149, 7.315, 7.059], [3.687, 6.34, 2.795], [6.286, 6.101, 1.542], [3.074, 9.046, 3.027], [3.527, 9.398, 6.238], [6.321, 5.927, 9.814], [7.747, 8.686, 2.152], [9.663, 8.575, 4.623], [1.103, 9.712, 10.122], [9.553, 1.096, 9.72], [1.057, 1.231, 8.883], [4.862, 0.636, 6.18], [9.834, 2.973, 2.772], [8.737, 3.345, 8.155], [2.642, 0.468, 4.56], [7.756, 10.576, 8.22], [3.687, 5.537, 8.342], [2.805, 7.708, 9.15], [7.524, 3.596, 4.21], [9.805, 3.892, 10.419], [6.437, 3.661, 8.31], [9.109, 4.852, 5.823], [0.601, 10.105, 3.528], [7.9, 8.118, 6.558], [5.604, 8.69, 10.73], [8.584, 9.36, 11.056], [11.341, 4.753, 4.152], [0.501, 2.229, 5.827], [7.76, 1.711, 6.321], [1.437, 5.02, 1.681], [7.953, 6.369, 3.701], [0.404, 4.866, 7.185], [3.884, 3.601, 11.449], [5.591, 7.778, 4.5], [5.567, 1.136, 3.158]]}}, "run_times": ["melt and quench on the learned potential PET-MAD-S 1.6 (with VASP's single points, to correct its pressure), 6 runs (97 to 100 atoms): 5,620 to 12,018 s each on 4 vCPUs (AMD EPYC, Intel Xeon).", "r²SCAN+rVV10 relaxation in VASP, 6 runs (97 to 100 atoms): 578 to 1,209 s each on 16 vCPUs (AMD EPYC, Intel Xeon).", "r²SCAN response to a field in VASP, 4 runs (97 to 100 atoms): 2,105 to 3,706 s each on 16 vCPUs (AMD EPYC, Intel Xeon).", "r²SCAN+rVV10 force constants in VASP, 4 runs (97 to 100 atoms): 1,093 to 2,041 s each on 16 vCPUs (AMD EPYC, Intel Xeon).", "r²SCAN+rVV10 elastic constants in VASP, 6 runs (97 to 100 atoms): 2,264 to 6,349 s each on 16 vCPUs (AMD EPYC, Intel Xeon).", "HSE06 levels in VASP, 4 runs (97 to 100 atoms): 337 to 788 s each on 16 vCPUs (AMD EPYC, Intel Xeon).", "r²SCAN optical spectrum in VASP, 4 runs (97 to 100 atoms): 952 to 1,481 s each on 16 vCPUs (AMD EPYC)."]}